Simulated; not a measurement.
{"formula": "Mg4PdZn2", "space_group": "R-3m", "property": "optical response and colour of a metal", "method": {"name": "r²SCAN", "program": "dft", "known_error": "In our tests on 21 metals, its reflectance near 633 nm missed the measured one by 4 percentage points in the median, but by 19 to 28 in copper, TiN and AuAl₂, and in an earlier test by 38 in VN."}, "notes": ["The spectrum is that of independent particles, without local fields or spin–orbit coupling. The free electrons' damping isn't calculated, but taken as 0.1 eV. The transitions between bands are smeared by 0.1 eV, and their lifetimes, which would smooth peaks and dips, are left out.", "A reflectance is a flat surface's at normal incidence, and the colour is that of its mirror reflection in daylight. They and ε are means over polarisations. The film is free-standing and has that mean ε, and the sunlight is AM1.5G. The sphere is far smaller than the wavelength, and a value for a range is a mean over photon energy. The dip is the lowest clear local minimum from 390 to 750 nm, and its place is only rough.", "The lowest plasmon is taken as the first energy at which ε₁ rises through zero with an ε₂ under 2, or under 5 if that zero is sharp. The strongest peak of energy loss can lie far higher. Over 8 eV ε₁ often grazes zero, so the plasmon can be many eV wide, and another zero could have counted. Its energy hasn't been tested against measurement."], "structure": {"cell": {"a": 4.535, "c": 21.767}, "sites": [["Mg", "6c", 0, 0, 0.1266], ["Mg", "6c", 0, 0, 0.3768], ["Pd", "3a", 0, 0, 0], ["Zn", "6c", 0, 0, 0.2533]], "relaxed_in": "r²SCAN", "starting_structure": "a calculated one from the Alexandria database"}, "values": {"unscreened_plasma_energy_of_free_electrons_eV": 6.08, "least_unscreened_plasma_energy_over_polarisations_eV": 5.48, "polarisation_of_plasmon_and_onset": "across c", "lowest_plasmon_eV": 11.74, "interband_onset_eV": null, "reflectance_percent": {"450 nm": 69, "550 nm": 67, "633 nm": 64, "650 nm": 64}, "permittivity_at_633_nm": {"ε1": -9.8, "ε2": 19}, "dip_in_reflectance": {"wavelength_nm": 670, "reflectance_percent": 64}, "interband_ε2": {"0.5 eV": 76, "0.75 eV": 52, "1 eV": 42, "1.25 eV": 24, "1.5 eV": 15, "2 eV": 18, "3 eV": 8.0, "5 eV": 3.1}, "plasmonic_quality_−ε1/ε2_at_633_nm": 0.53, "colour_CIELAB": {"L*": 85, "a*": 0, "b*": -2, "C*": 2}, "sunlight_absorbed_by_an_opaque_piece_percent": 27, "daylight_through_a_10_nm_film_percent": 23, "width_of_hyperbolic_range_eV": 0.0, "absorption_of_a_small_sphere_in_water_um2_per_um3": {"400 to 700 nm": 16, "700 to 1350 nm": 4.1}, "mean_interband_ε2_from_800_to_2500_nm": 40}, "ground_state": {"method": "r²SCAN", "program": "dft", "energy_above_hull_meV_per_atom": 72, "magnetic_order": "none"}, "notes_on_the_results": {"notes": ["The free electrons' plasma energy is 6.08 eV (6.4 across c and 5.5 along c). The plasmon is given for light polarised across c, where the crystal conducts best. With the transitions between bands, the lowest plasmon lies at 11.74 eV, where that polarisation's ε₁ rises through zero and ε₂, with the free electrons' part, is 0.59.", "For light polarised across c, the ε₂ of the transitions between bands is already over 1 at 0.3 eV, the lowest energy that is looked at, so no onset is given. A clear window, in which it stays under 1 just above the plasmon, is looked for only where the plasmon lies under 5 eV.", "At 633 nm, depending on the polarisation, it reflects 61% across c and 70% along c, a contrast of 9 points.", "The absorption of a small sphere of it in water has no strong, clear peak between 0.5 and 5 eV, but rises to 168 μm² per μm³ by 5 eV. The sphere's plasmon needs ε₁ near −3.5 and a small ε₂."]}, "run_times": {"this_property": ["r²SCAN single point with independent-particle optics (7 atoms, 500 k-points, 87 bands, k·p interpolation between the k-points): 51 s on 4 vCPUs (AMD EPYC)."]}}